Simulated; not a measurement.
{"formula": "YScO2S", "space_group": "P4mm", "property": "Raman spectrum", "method": {"name": "harmonic modes at Γ, from force constants, Born charges and Raman tensors by perturbation theory in r²SCAN, with Placzek's formula for a powder's areas at 532 nm and 300 K, off resonance", "program": "The DFT code, with our own scripts for the modes, their symmetries and their areas", "known_error": "In our tests on 40 insulators, half of 110 measured Raman lines were met within 1.4%, and nine in ten within 7%; the line of largest area was the one that is measured strongest in 8 of 10 crystals (whose spectra we took from memory), and no efficiency was set against a measured one."}, "notes": ["Strongest means of largest area. Widths aren't calculated, and a narrow line may stand taller.", "Only a few kinds of bond are examined in naming a mode's motion, so it may also stretch others.", "Stability away from Γ wasn't calculated.", "The remaining notes are on the crystal's structure and ground state.", "The gap in r²SCAN is typically 20 to 30% too narrow, by our tests."], "caution": "Some of these results are doubtful; see the notes after them.", "structure": {"cell": {"a": 3.82, "c": 5.832}, "sites": [["Y", "1a", 0, 0, 0], ["Sc", "1b", 0.5, 0.5, 0.3408], ["O", "2c", 0.5, 0, 0.2156], ["S", "1b", 0.5, 0.5, 0.7695]], "relaxed_in": "r²SCAN", "starting_structure": "a calculated one from the Open Quantum Materials Database"}, "values": {"lines_allowed_by_symmetry": 8, "strongest_line_cm-1": 572, "strongest_line_percent_of_area": 27, "strongest_line_efficiency_1e-9_per_cm_per_sr": 140, "total_efficiency_1e-9_per_cm_per_sr": 500, "lines": [{"frequency_cm-1": 143, "symmetry": "E", "area_percent_of_strongest": 73, "kinetic_energy_and_motion": "S 83%"}, {"frequency_cm-1": 200, "symmetry": "E", "area_percent_of_strongest": 59, "kinetic_energy_and_motion": "Sc 51%, Y 40%"}, {"frequency_cm-1": 255, "symmetry": "A1", "area_percent_of_strongest": 33, "kinetic_energy_and_motion": "Y 47%, S 42%"}, {"frequency_cm-1": 322, "symmetry": "B1", "area_percent_of_strongest": 68, "kinetic_energy_and_motion": "O 100%"}, {"frequency_cm-1": 353, "symmetry": "A1", "area_percent_of_strongest": 13, "kinetic_energy_and_motion": "Sc 62%, S 34%"}, {"frequency_cm-1": 382, "symmetry": "E", "area_percent_of_strongest": 12, "kinetic_energy_and_motion": "O 79%, Sc 18%"}, {"frequency_cm-1": 478, "symmetry": "A1", "area_percent_of_strongest": 7, "kinetic_energy_and_motion": "O 82%"}, {"frequency_cm-1": 572, "symmetry": "E", "area_percent_of_strongest": 100, "kinetic_energy_and_motion": "O 94%; stretches Sc–O"}], "optical_modes_by_where_symmetry_allows_them": {"Raman": "B1", "Raman and infrared": "3A1 + 4E"}, "mean_electronic_permittivity": 4.56}, "ground_state": {"method": "r²SCAN", "program": "dft", "energy_above_hull_meV_per_atom": 38, "magnetic_order": "none"}, "notes_on_the_results": {"notes": ["The line at 143 cm⁻¹ is 73% as strong as the strongest, so the calculation's error could make them change places.", "Polar modes are given at their transverse frequencies, with only the Raman area that is scattered within about 15 cm⁻¹ of those. Their longitudinal and oblique waves scatter at other frequencies, up to 652 cm⁻¹, and are left out of the lines, the total and the shares."]}, "run_times": {"this_property": ["r²SCAN DFPT Γ-point phonons, permittivity and Born charges with their ground state (5 atoms, 100 k-points, further k-points of its own for the field's response): 19 s on 4 vCPUs (AMD EPYC).", "r²SCAN DFPT Raman tensors and χ⁽²⁾ with their ground state (5 atoms, 48 k-points, 320-point k-mesh for the density and further k-points of its own for the field's response): 32 s on 16 vCPUs (Intel Xeon).", "Together these used 9.8 vCPU-minutes."]}}